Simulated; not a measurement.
{"formula": "Cd3Te2S", "space_group": "P3m1", "property": "electric field gradients and quadrupole couplings", "method": {"name": "r²SCAN+rVV10", "program": "dft", "known_error": "In our tests on 74 crystals, 83 quadrupole couplings of various elements lay typically 10% from the measured ones, and within 25% four times in five, though small ones can be far off."}, "notes": ["The gradients are for atoms at rest. Vzz is the tensor's principal value of largest size. A coupling is the size of eQVzz/h, for the isotope's tabulated quadrupole moment Q (Stone, IAEA, INDC(NDS)-0833, 2021). A site's number counts its element's sites in the structure's order.", "Spin–orbit coupling is left out, which can move the gradients at and beside Te. In our tests it moved some heavy elements' by next to nothing, and Bi's in Bi₂Se₃ by over half.", "The remaining notes are on the crystal's structure and ground state.", "The ground state's two gaps alone don't show whether spin–orbit coupling has inverted the bands.", "Without spin–orbit coupling, a narrow gap in r²SCAN+rVV10 of a compound of Sb, Te, Hg or Tl can be too wide as well as too narrow.", "With spin–orbit coupling a gap in r²SCAN+rVV10 is usually too narrow, unless the bands are inverted, so it needn't be nearer the real one than the gap without."], "values": {"sites": {"Cd1": {"Vzz_1e21_V_per_m2": 0.38, "asymmetry": 0.0}, "Cd2": {"Vzz_1e21_V_per_m2": 0.8, "asymmetry": 0.0}, "Cd3": {"Vzz_1e21_V_per_m2": -2.59, "asymmetry": 0.0}, "Te1": {"Vzz_1e21_V_per_m2": 7.9, "asymmetry": 0.0}, "Te2": {"Vzz_1e21_V_per_m2": 6.85, "asymmetry": 0.0}, "S": {"Vzz_1e21_V_per_m2": -2.82, "asymmetry": 0.0, "Vzz_axis": "along c (towards a neighbouring Cd)", "isotope": "33S", "quadrupole_coupling_size_MHz": 4.74, "highest_NQR_line_MHz": 2.37}}}, "structure": {"cell": {"a": 4.448, "c": 10.931}, "sites": [["Cd", "1a", 0, 0, 0], ["Cd", "1b", "1/3", "2/3", 0.356], ["Cd", "1c", "2/3", "1/3", 0.6456], ["Te", "1a", 0, 0, 0.7436], ["Te", "1b", "1/3", "2/3", 0.0978], ["S", "1c", "2/3", "1/3", 0.4141]], "relaxed_in": "r²SCAN+rVV10", "starting_structure": "a calculated one from the Alexandria database"}, "ground_state": {"method": "r²SCAN+rVV10", "program": "dft", "energy_above_hull_meV_per_atom": 45, "magnetic_order": "none"}, "notes_on_the_results": {"notes": ["By Löwdin's projections, S's p orbital along the axis of Vzz holds 1.76 electrons, and the two across it 1.73 each on average. These counts move charge from anions to cations, so they compare only between sites with like neighbours, and to about 0.03 electron. In our tests an imbalance of under 0.2 electron followed the gradient poorly."]}, "run_times": {"this_property": ["r²SCAN+rVV10 single point with electric field gradients (6 atoms, 243 k-points): 12 s on 4 vCPUs (AMD EPYC).", "r²SCAN+rVV10 single point (6 atoms, 243 k-points): 14 s on 4 vCPUs (AMD EPYC).", "Together these used 1.7 vCPU-minutes."]}}